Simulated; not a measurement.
{"series": "Core levels after a step on bare Pt(111): MCl₅ dissociates at its bond to Cl", "what_changes": "the central atom M", "about": "These values are gathered from the members' own records, and the series may have further members that aren't given here. A pair of members is compared in the methods that have both. The methods disagree on it if two put it in opposite orders, each by more than any stated margin, and it's otherwise too close to tell if one is within that margin. Signs are counted likewise. A percentage is null where the mean size is within the margin. Agreement between methods doesn't show that they're right.", "quantities": [{"quantity": "Cl 2p3/2 binding energy from the Fermi level, in eV", "methods_and_checks": ["Plane-wave PAW DFT in VASP 6.6.1, as the difference of total energies with and without a core hole, corrected on a surface for the hole's periodic images. Each functional takes the same structure, which r²SCAN+rVV10 in our DFT code relaxed, mostly from a learned potential's proposal. Each element's binding energies are tied to one measured line, so the functionals' agreement on their size shows little, and it's their changes between members that test them. The runs have a frozen core, and on our test molecules r²SCAN's 2p shifts of Al, Si, P and S were on average 6 to 7% larger than all-electron PySCF's, by up to 0.6 eV, and some metals' were off by as large a share or more. A small shift whose initial- and final-state parts nearly cancel can be off by a larger one. A member with unlike atoms of an element gives the sort that its note names. Unless the quantity names an element, that atom can be of another element from one member to the next, as the one that binds comes first. Outside metals each face has its own zero, its vacuum level, so a change of binding energy between faces includes that of their potentials, and spectra wouldn't show it as it stands. Members can differ in their site and coverage, and their own records have the known errors."], "members": [{"member": "Ta", "note": "2p3/2 of Cl, bonded to 3 Pt of the surface; its own record has a doubt; its sort is unchecked against measurements", "r²SCAN": 198.38, "RPBE": 198.48, "PBEsol": 198.54}, {"member": "W", "note": "2p3/2 of Cl, bonded to 3 Pt of the surface; its own record has a doubt; its sort is unchecked against measurements", "r²SCAN": 198.4, "RPBE": 198.5, "PBEsol": 198.56}], "agreement": {"margin": 0.1, "all methods": {"on_each_member's_sign": {"agree": 2, "disagree": 0}, "on_each_pair's_order": {"agree": 0, "disagree": 0, "too_close_to_tell": 1}}, "RPBE against r²SCAN": {"on_each_member's_sign": {"agree": 2, "disagree": 0}, "on_each_pair's_order": {"agree": 0, "disagree": 0, "too_close_to_tell": 1}, "mean_difference": 0.1, "mean_absolute_difference_as_percent_of_the_mean_size": 0.1, "mean_absolute_difference_in_changes_between_members_as_percent_of_their_mean_size": null}, "PBEsol against r²SCAN": {"on_each_member's_sign": {"agree": 2, "disagree": 0}, "on_each_pair's_order": {"agree": 0, "disagree": 0, "too_close_to_tell": 1}, "mean_difference": 0.16, "mean_absolute_difference_as_percent_of_the_mean_size": 0.1, "mean_absolute_difference_in_changes_between_members_as_percent_of_their_mean_size": null}}}, {"quantity": "shift from the substrate's own line, of a surface atom that the species has changed, in eV", "methods_and_checks": ["Plane-wave PAW DFT in VASP 6.6.1, as the difference of total energies with and without a core hole, corrected on a surface for the hole's periodic images. Each functional takes the same structure, which r²SCAN+rVV10 in our DFT code relaxed, mostly from a learned potential's proposal. Each element's binding energies are tied to one measured line, so the functionals' agreement on their size shows little, and it's their changes between members that test them. The runs have a frozen core, and on our test molecules r²SCAN's 2p shifts of Al, Si, P and S were on average 6 to 7% larger than all-electron PySCF's, by up to 0.6 eV, and some metals' were off by as large a share or more. A small shift whose initial- and final-state parts nearly cancel can be off by a larger one. A member with unlike atoms of an element gives the sort that its note names. Unless the quantity names an element, that atom can be of another element from one member to the next, as the one that binds comes first. Outside metals each face has its own zero, its vacuum level, so a change of binding energy between faces includes that of their potentials, and spectra wouldn't show it as it stands. Members can differ in their site and coverage, and their own records have the known errors."], "members": [{"member": "Ta", "note": "4f7/2 of surface Pt bonded to 9 Pt, and to Cl of the species; its own record has a doubt; its sort is unchecked against measurements", "r²SCAN": -0.06, "RPBE": -0.09, "PBEsol": -0.09}, {"member": "W", "note": "4f7/2 of surface Pt bonded to 9 Pt, and to Cl of the species; its own record has a doubt; its sort is unchecked against measurements", "r²SCAN": -0.11, "RPBE": -0.14, "PBEsol": -0.14}], "agreement": {"margin": 0.1, "all methods": {"on_each_member's_sign": {"agree": 1, "disagree": 0, "too_close_to_tell": 1}, "on_each_pair's_order": {"agree": 0, "disagree": 0, "too_close_to_tell": 1}}, "RPBE against r²SCAN": {"on_each_member's_sign": {"agree": 1, "disagree": 0, "too_close_to_tell": 1}, "on_each_pair's_order": {"agree": 0, "disagree": 0, "too_close_to_tell": 1}, "mean_difference": -0.03, "mean_absolute_difference_as_percent_of_the_mean_size": null, "mean_absolute_difference_in_changes_between_members_as_percent_of_their_mean_size": null}, "PBEsol against r²SCAN": {"on_each_member's_sign": {"agree": 1, "disagree": 0, "too_close_to_tell": 1}, "on_each_pair's_order": {"agree": 0, "disagree": 0, "too_close_to_tell": 1}, "mean_difference": -0.03, "mean_absolute_difference_as_percent_of_the_mean_size": null, "mean_absolute_difference_in_changes_between_members_as_percent_of_their_mean_size": null}}}]}